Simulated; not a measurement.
{"formula": "BaMnF4", "space_group": "I4/mcm", "property": "relaxed structure and formation energy", "method": {"name": "r²SCAN+U (U = 1.7 eV on Mn)", "program": "dft", "known_error": "On oxides and halides with a U in our tests, it missed measured formation enthalpies by 0.03 eV per atom and volumes by 1% on average. Its competing phases and elements may have used any of our builds. Put on one zero, their energies agreed within 0.13 meV per atom in nine of ten, but about one magnetic run in fifty ended in another state."}, "notes": ["A learned potential took the relaxation's first steps, and DFT finished it. No distortion of lower symmetry was looked for, except any that an order of spins or orbitals brings, so the crystal may be unstable against one.", "The hull is built from a list of measured and predicted phases of these elements, in the same method. Most of those were relaxed by a learned potential and then loosely by DFT, which in a few left the potential's cell as it was.", "The energies of the metals with a U, and of O₂, F₂ and Cl₂, each have a shift that is fitted to measured formation enthalpies.", "In our tests on fluorides of Cr and Co, the method favoured the metal's higher valence by about 0.2 eV per metal atom, which bears on the energy above the hull.", "The formation energy is relative to bcc Ba, Mn's fitted energy and F₂'s fitted energy.", "In our tests on five chlorides and bromides, the gap in r²SCAN with a U was up to 1.5 eV too narrow. We have tested no fluoride, whose gap may be several eV too narrow.", "r²SCAN+U can choose the wrong magnetic order, or give one to a crystal that really has none."], "structure": {"cell": {"a": 5.91, "c": 11.589}, "sites": [["Ba", "4a", 0, 0, 0.25], ["Mn", "4d", 0, 0.5, 0], ["F", "16l", 0.182, 0.682, 0.1184]], "relaxed_in": "r²SCAN+U (U = 1.7 eV on Mn)", "before_relaxation": {"source": "a calculated one from the Open Quantum Materials Database", "space_group": "I4/mcm", "cell": {"a": 5.916, "c": 11.042}, "sites": [["Ba", "4a", 0, 0, 0.25], ["Mn", "4d", 0, 0.5, 0], ["F", "16l", 0.1834, 0.6834, 0.1191]]}}, "values": {"formation_energy_eV_per_atom": -3.499, "energy_above_hull_meV_per_atom": 81, "band_gap_eV": 3.6, "gap_is_direct": false, "least_direct_gap_eV": 3.62, "density_g_per_cm3": 4.4, "volume_Å3_per_atom": 16.87, "magnetic_order": "antiferromagnetic", "kind_of_order_is_decided_in_this_method": true, "net_moment_μB_per_formula_unit": 0.0, "dimensions_of_bonding": 3, "is_polar": false, "nearest_neighbours_Å": {"Mn–F": 2.05, "Ba–F": 2.65}, "neighbours": {"Ba": "8 F at 2.65 Å", "Mn": "4 F at 2.05 Å [MnF₄ square, angles 84 to 96°]", "F": "1 Mn at 2.05 Å and 2 Ba at 2.65 Å"}, "lowest_mixture_of_other_formulas": [{"formula": "BaF2", "space_group": "Fm-3m", "share_of_atoms": 0.5, "formation_energy_eV_per_atom": -4.197, "structure_is_from": "the Materials Project"}, {"formula": "MnF2", "space_group": "P4_2/mnm", "share_of_atoms": 0.5, "formation_energy_eV_per_atom": -2.953, "structure_is_from": "the Materials Project"}], "energy_above_that_mixture_meV_per_atom": 76}, "measured": ["Measured on BaMnF4 (Cmc21): density 4.59 g/cm³.", "Measured on BaMnF4 (Cmc21): volume 15.93 Å³/atom (255 K, diffraction).", "Measured on BaMnF4 (Cmc21): volume 15.93 Å³/atom (245 K, diffraction)."], "notes_on_the_results": {"notes": ["Through its 8 F, Ba shares edges with 4 Ba, and corners with 8 Mn. Through its 4 F, Mn shares corners with 8 Ba.", "The crystal lies 81 meV per atom above another structure of this formula, a measured one (COD 2104461) in space group Cmc2_1. That structure has a formation energy of −3.580 eV per atom and 15.9 Å³ per atom, and is listed with 12 atoms in its primitive cell. On its own mesh of k-points, that structure's gap is 4.2 eV in r²SCAN+U (a full calculation may find another magnetic order, and a gap that differs by about 1 eV).", "Occupations of the d shells' natural orbitals, out of 1 for each spin, with U = 1.7 eV on Mn: Mn, majority 1.00 × 3, 0.99, 0.98 and minority 0.09, 0.04, 0.03, 0.02 × 2.", "The band gap is indirect, from the zone-boundary point k = (0.5, 0.5, 0) to Γ. The least direct gap lies at Γ. Here k is in the reciprocal axes of the conventional cell."]}, "run_times": {"relaxation_and_ground_state": ["The learned potential PET-OMat, first guess at the structure, which DFT may not use (12 atoms): 11 s on 4 vCPUs (AMD EPYC).", "r²SCAN+U single point, 11 runs (spin-polarised): from 11 s (12 atoms, 75 k-points, light settings) to 39 s (12 atoms, 200 k-points) on 4 vCPUs, summing to 3.3 min.", "r²SCAN+U single point (24 atoms, 32 k-points, spin-polarised, light settings): 12 s on 16 vCPUs (AMD EPYC).", "r²SCAN+U relaxation (12 atoms, 75 k-points, spin-polarised, 5 steps): 10 s on 16 vCPUs (Intel Xeon).", "r²SCAN+U single point with band energies, 2 runs (12 atoms, 200 k-points, spin-polarised): 9 s (bands at 26 k-points) and 10 s (bands at 73 k-points) on 16 vCPUs (AMD EPYC).", "Together these used 25 vCPU-minutes."]}}